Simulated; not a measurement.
{"formula": "Lu2Ni3B6", "space_group": "Cmmm", "property": "phonon-limited electrical resistivity", "method": {"name": "An attempt at harmonic phonons and their coupling to the electrons by linear response in r²SCAN, without spin–orbit coupling, and then at the Boltzmann equation, whose result our own script scales to the converged plasma energy", "program": "dft", "known_error": "In our tests it gave 0.35 to 1.6 times the measured resistivities of 37 compounds, and typically 0.85 times."}, "notes": ["The DFT code relaxed the crystal again in r²SCAN, where its volume is the same. Linear response gave its harmonic phonons and their coupling to the electrons, on a mesh that stands for a supercell 11 Å wide. The electrons' smearing of 0.4 eV, with which the phonons were calculated, can hide a weak charge-density wave. For the sums over the Fermi surface, the phonons and their coupling were interpolated onto a much denser mesh."], "caution": "Some of these results are doubtful; see the notes after them.", "values": {"resistivity_300K_microohm_cm": null}, "structure": {"cell": {"a": 7.598, "b": 8.557, "c": 3.401}, "sites": [["Lu", "4i", 0, 0.2239, 0], ["Ni", "2c", 0.5, 0, 0.5], ["Ni", "4g", 0.2737, 0, 0], ["B", "4h", 0.1125, 0, 0.5], ["B", "8q", 0.2331, 0.3497, 0.5]], "relaxed_in": "r²SCAN", "starting_structure": "a measured one from the Crystallography Open Database"}, "ground_state": {"method": "r²SCAN", "program": "dft", "energy_above_hull_meV_per_atom": 0, "magnetic_order": "ferromagnetic", "kind_of_order_is_decided_in_this_method": false}, "notes_on_the_results": {"notes": ["No value is given. The ground state has moments, which a run in PBEsol didn't keep, and this calculation is of the crystal without them.", "The run's numbers follow all the same. They may be far off.", "By the Boltzmann equation, phonons give a perfect crystal 24.1 μΩ cm at 300 K, as the inverse of its mean conductivity. It is 39.8 along a, 21.9 along b and 18.7 along c.", "Carriers, in r²SCAN: a plasma energy of 3.56 eV, 0.42 states per eV per atom at the Fermi level, and a root mean square speed of 0.34 × 10⁶ m/s. The plasma energy is a root mean square over directions. It is 2.81 along a, 3.75 along b and 4.01 along c. The density of states is averaged over much less than 0.1 eV, and a mean over that range differs from it.", "Scattering: λ = 0.34, and λ_tr = 0.36 with each collision counted by how much it turns the current. Half of λ_tr comes from phonons under 43.7 meV. The lifetime, by Drude's formula, is 16.0 fs.", "In μΩ cm, the resistivity is 1207 λ_tr over the square of the plasma energy in eV, times 0.77 for how fully 300 K excites the phonons, and times 0.92 for the rest: the current favours the states that scatter least, and the bands change within kT of the Fermi level. With only the temperature and the phonons' excitation changed, as in Ziman's formula, it rises by 0.481% per K at 300 K, and falls to 1.70 μΩ cm at 77 K, where that formula errs high. Half of the resistivity at 77 K comes from phonons under 17.5 meV.", "The mean free path, weighted by the current, is 7.64 nm. A square wire 8 nm wide along c, the best of three directions at right angles, would have 32.5 μΩ cm, if its walls scatter every electron diffusely. Wires in other directions may differ: in our two tests on cubic metals, they gave up to 7% more in NiAl, and about twice as much in ReO₃.", "By Drude's formula, the resistivity is scaled from the plasma energy on the Fermi surface's mesh to the converged one. The mean free path isn't scaled, and its change with the mesh isn't given. With an eighth of the points on the mesh for the Fermi surface, the resistivity comes out within 1%, and the wire's differs by under 1%. The full mesh's density of states is within 3% of the converged one. The phonons' own mesh wasn't refined. At q = (0, 0, 0.5), q = (0, 1, 0.5) and q = (0.5, 0.5, 0) in the reciprocal axes of the cell that is given, where a distortion would double the primitive cell, the phonons are merely interpolated, so an instability there could be missed.", "The remaining notes are on the crystal's structure and ground state.", "The magnetic order is undecided, since the lowest states are too close to rank with confidence. DFT often gives a metal weak moments that the real one lacks, so this one's may not be real."]}, "run_times": {"this_property": ["r²SCAN single point, 2 runs (11 atoms): 8 s (80 k-points) and 30 s (784 k-points) on 4 vCPUs (Intel Xeon).", "r²SCAN relaxation (11 atoms, 350 k-points, 4 steps): 6 s on 16 vCPUs (AMD EPYC).", "r²SCAN DFPT electron–phonon coupling with its ground state, Boltzmann resistivity and Eliashberg equations (11 atoms, 324 k-points, 12-point q-mesh, 6,144-point fine k- and q-mesh): 63 min on 60 vCPUs (Intel Xeon).", "Together these used 63 vCPU-hours."]}}